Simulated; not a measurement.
{"formula": "SrMoO4", "space_group": "I4_1/a", "property": "the optical frequencies, with the atoms that move in each", "method": {"name": "lattice dynamics at Γ, starting from the crystal as relaxed in PBE", "program": "our DFT code", "run_in": "PBE", "as_run": ["Our DFT code calculated the vibrations at Γ by perturbation theory in PBE, for the relaxed crystal."], "in_general": "The harmonic frequencies at the zone centre of the primitive cell are calculated in the ground state's own method and magnetic order, for a metal or an insulator. They leave out the longitudinal shift, anharmonicity and the rest of the zone, so they can't show that a crystal is stable. Against 15 or more crystals' measurements, r²SCAN's and HSE06's highest frequency was typically 2 or 3% off, more if soft. Our DFT code gives the force constants, or VASP the forces on displaced atoms, from which our own scripts take them. The scripts impose the crystal's symmetry and the acoustic sum rule, and find the modes."}, "notes": ["Our DFT code calculated the vibrations at Γ by perturbation theory in PBE, for the relaxed crystal."], "structure": {"origin_choice": 2, "cell": {"a": 5.464, "c": 12.19}, "sites": [["Sr", "4a", 0, 0.25, 0.125], ["Mo", "4b", 0, 0.25, 0.625], ["O", "16f", 0.1336, 0.0121, 0.7055]], "relaxed_in": "PBE", "starting_structure": "a measured one from the Crystallography Open Database"}, "values": {"lowest_optical_vibration_at_Γ_in_cm⁻¹": 96, "highest_vibration_at_Γ_without_the_longitudinal_shift_in_cm⁻¹": 872}, "notes_on_the_results": {"notes": ["Optical vibrations at Γ in cm⁻¹, each with the element that has the largest share of its kinetic energy: 96 (63% Mo), 107 (×2, 69% Sr), 124 (×2, 57% O), 126 (×2, 41% Mo), 133 (64% Sr), 144 (85% Sr), 146 (×2, 56% O), 174 (100% O), 214 (×2, 89% O), 229 (100% O), 261 (85% O), 304 (×2, 83% O), 309 (100% O), 312 (99% O), 354 (94% O), 364 (×2, 91% O), 377 (100% O), 381 (97% O), 772 (81% O), 777 (×2, 78% O), 786 (×2, 78% O), 824 (78% O), 870 (100% O), 872 (100% O). In a polar crystal these are the transverse frequencies.", "Each element's frequency in cm⁻¹, if one of its atoms moved in every primitive cell, all in step, with the other atoms held, as a root mean square over sites and directions: Sr 119, Mo 391 and O 488. The root mean square of all the frequencies at Γ, with the three acoustic ones as zero, is 432 cm⁻¹."]}, "run_times": {"this_calculation": ["Our DFT code, PBE DFPT Γ-point phonons with their ground state (12 atoms, 75 k-points): 21 s on 16 vCPUs (Intel Xeon)."]}}